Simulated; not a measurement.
{"formula": "Cs6OBr4", "space_group": "R-3c", "property": "refractive index and optical absorption", "method": {"name": "r²SCAN+rVV10 by independent particles, moved to HSE06's gap, without excitons, local fields, phonons or spin–orbit coupling", "program": "dft", "known_error": "In our tests on 54 crystals with direct gaps over 1.2 eV, it missed the refractive index measured below the gap by 3% on average, while Abbe numbers were about a quarter too high, and absorption near the edge was often only half the measured."}, "notes": ["The onsets share the error of HSE06's gap. In our tests on 150 semiconductors to which it gave 1 to 4 eV, HSE06 missed the measured gap by 0.3 eV on average, and was up to about 1 eV too narrow in ionic ones.", "The remaining notes are on the crystal's structure and ground state.", "The gap in r²SCAN+rVV10 is typically 20 to 30% too narrow, by our tests."], "structure": {"cell": {"a": 13.503, "c": 17.345}, "sites": [["Cs", "36f", 0.0284, 0.1851, 0.4041], ["O", "6b", 0, 0, 0], ["Br", "6a", 0, 0, 0.25], ["Br", "18e", 0.3761, 0, 0.25]], "relaxed_in": "r²SCAN+rVV10", "starting_structure": "a calculated one from the Materials Project"}, "values": {"refractive_index_at_long_wavelengths": 1.69, "electronic_permittivity": 2.85, "refractive_index_at_589_nm": 1.72, "birefringence_at_long_wavelengths": 0.0, "birefringence_at_589_nm": 0.001, "abbe_number": 27, "onset_of_direct_absorption_at_1_per_μm_eV": 3.54, "onset_above_band_gap_eV": 0.39, "onset_of_direct_absorption_at_10_per_μm_eV": 4.33, "direct_absorption_at_589_nm_per_μm": 0, "efficiency_of_an_ideal_solar_cell_0.5_μm_thick_by_direct_absorption_percent": 1.7}, "ground_state": {"method": "r²SCAN+rVV10", "program": "dft", "energy_above_hull_meV_per_atom": 12, "magnetic_order": "none"}, "notes_on_the_results": {"notes": ["Every transition is moved up by 0.84 eV, which makes the least direct gap 3.14 eV, as in HSE06. That is also its band gap.", "The transition across r²SCAN+rVV10's least direct gap, at Γ, is weak: its Kane energy 2|p|²/m is 0.45 eV, as a mean over polarisations. That is summed over the 5 transitions within about 0.03 eV of the lowest. The first transition at that point whose mean Kane energy is 1 eV or more lies 2.27 eV higher.", "Direct absorption that is under 1 per μm, but can still matter in a thick piece, begins at the least direct gap of 3.14 eV.", "Some polarisation reaches 1 per μm at 3.50 eV, and at 3.64 eV all of them do, a spread of 0.14 eV. By axis, it is first reached at 3.50 eV across c and 3.64 eV along c.", "Up to 10 eV, the mean ε₂, smoothed by 0.1 eV, has peaks of 0.55 at 4.3 eV and 3.9 at 7.8 eV.", "Sunlight (AM1.5G) offers 1.2 mA/cm² above the band gap of 3.14 eV, of which a film 500 nm thick on a mirror, with no reflection at its front, absorbs 0.7. With only the radiative loss of a perfect absorber with that gap, a film's efficiency would be 1.7%."]}, "run_times": {"this_property": ["HSE06 single point (22 atoms, 2×2×2 k-mesh): 14 s on 32 vCPUs (AMD EPYC).", "r²SCAN+rVV10 single point with independent-particle optics (22 atoms, 3×3×3 k-mesh, 239 bands, k·p interpolation between the k-points): 2.0 min on 4 vCPUs (Intel Xeon).", "r²SCAN+rVV10 single point with independent-particle optics (22 atoms, 3×3×3 k-mesh, 1 k-point for the optics, 49 empty bands): 10 s on 16 vCPUs (AMD EPYC).", "Together these used 18 vCPU-minutes."]}}